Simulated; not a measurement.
{"formula": "RbKS", "space_group": "Pnma", "property": "vacancy", "of": {"defect": "K vacancy", "charge": 0}, "method": {"name": "r²SCAN+rVV10 supercell, relaxed in a fixed cell", "program": "dft", "known_error": "In 25 pure metals the vacancy's energy was 0.3 eV from the measured one on average and up to 1.1 eV off, and five vacancies other than O's in compounds with a gap were 0.2 to 1.1 eV too low; no alloy or metallic compound was checked, and of magnetic compounds only two oxides, whose O vacancies were 0.3 and 0.9 eV too high."}, "notes": ["It is in a supercell of 72 atoms that repeats every 12.4 Å.", "In the compound the chemical potential of K is at most its element's, and wherever it is lower, the vacancy costs less by as much.", "This functional tends to spread holes that may really be localised, with a distortion and a deep level, and no starting structure was made to localise a single one.", "Only the neutral defect was calculated, though in a crystal with a gap a charged one may cost less.", "The remaining notes are on the crystal's structure and ground state.", "The gap in r²SCAN+rVV10 is typically 20 to 30% too narrow, by our tests."], "caution": "Some of these results are doubtful; see the notes after them.", "structure": {"cell": {"a": 8.135, "b": 4.977, "c": 9.38}, "sites": [["Rb", "4c", 0.0209, 0.25, 0.1821], ["K", "4c", 0.1502, 0.25, 0.576], ["S", "4c", 0.2635, 0.25, 0.8923]], "relaxed_in": "r²SCAN+rVV10", "starting_structure": "a calculated one from the Materials Project"}, "values": {"formation_energy_with_its_atom_put_in_its_element_eV": 2.94, "the_same_with_no_atom_moved_eV": 3.31, "element_as": "bcc K (space group Im-3m)", "change_of_net_moment_muB": null}, "ground_state": {"method": "r²SCAN+rVV10", "program": "dft", "energy_above_hull_meV_per_atom": 0, "magnetic_order": "none"}, "notes_on_the_results": {"notes": ["Relaxing moves the nearest atoms: 4 S by 0.12 to 0.22 Å outwards; 2 Rb by 0.28 Å inwards.", "It has a moment of 0.74 μB. This cell's electrons don't divide between the spins in whole numbers, as a lone defect's would, so its moment is unsure. The crystal's gap in r²SCAN+rVV10 is 2.90 eV, and the vacancy leaves 1.0 holes in the valence band or near it. Electrons or holes crowd the band of so small a cell, and an estimate of that, 0.07 eV, has been taken off the energy.", "A learned potential (PET-OMat) gave DFT its first guess, and found no other low minimum by pushing the atoms around this vacancy.", "The remaining notes are on the crystal's structure and ground state.", "Learned potentials relaxed some other structures of this formula and put them higher, and DFT didn't calculate them, so one may still be lower."]}, "run_times": {"this_property": ["The learned potential PET-OMat, relaxations of a supercell with a vacancy (71 atoms, 1 defect position): 38 s on 16 vCPUs (AMD EPYC).", "r²SCAN+rVV10 relaxation in a fixed cell, 3 runs (4 k-points): from 25 s (72 atoms, 4 steps) to 52 s (71 atoms, 3 steps) on 16 vCPUs, summing to 1.9 min.", "r²SCAN+rVV10 single point, 4 runs (71 atoms, spin-polarised): from 27 s (4 k-points) to 59 s (8 k-points) on 16 vCPUs (AMD EPYC), summing to 2.7 min.", "r²SCAN+rVV10 single point, 2 runs (12 atoms): 7 s (24 k-points) and 10 s (48 k-points) on 4 vCPUs (AMD EPYC).", "Together these used 86 vCPU-minutes.", "Its runs, timed or not, include those on the perfect crystal, but not any shared ones behind its element's energy."]}}